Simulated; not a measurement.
{"series": "Reduction of Cu(III) with only water's ligands, at a net charge of q, to Cu(II), with no proton", "what_changes": "the net charge q, by protons", "about": "These values are gathered from the members' own records, and the series may have further members that aren't given here. A pair of members is compared in the methods that have both. The methods disagree on it if two put it in opposite orders, each by more than any stated margin, and it's otherwise too close to tell if one is within that margin. Signs are counted likewise. A percentage is null where the mean size is within the margin. Agreement between methods doesn't show that they're right.", "quantities": [{"quantity": "standard potential against the hydrogen electrode, in V, with 12 outer waters", "methods_and_checks": ["Single points in def2-TZVPD and SMD water, with any CCSD(T) in a local approximation (DLPNO) and near its basis limit, on B3LYP-D4's structures and vibrations of the lowest forms that a learned potential proposed, at 25 °C. Any CCSD(T) has ωB97M-V's outer waters. All methods share their arrangements, which scatter by about 6 kJ/mol a solute, so small differences between members may be chance. Against 76 potentials that were measured, or follow from measured constants, ωB97M-V's values with 12 outer waters were 0.20 V off on average (34% of their mean size), with a mean error of +0.12. The other methods' average misses were: PBE0-D3(BJ) 0.19, r²SCAN-D4 0.31, CCSD(T) 0.08 (on 12). Between like-charged cases that differ only in the ion or the ligand, the 104 changes were off by 35% of their measured mean size, and 96% of the 83 of 0.2 V or more had the right sign. Within one oxidation state, the 46 changes were off by 14% of their measured mean size, and 100% of the 35 of 0.2 V or more had the right sign. The check of ωB97M-V, whose marks were 0.3 V, 50% and 85%, was passed."], "members": [{"member": "q = +3", "note": "[Cu(H₂O)₆]³⁺ + e⁻ ⇌ [Cu(H₂O)₆]²⁺. Its record lists a doubt.", "ωB97M-V": 2.74, "PBE0-D3(BJ)": 2.57, "r²SCAN-D4": 1.73}, {"member": "q = +1", "note": "[CuO(H₂O)₄]⁺ + e⁻ ⇌ [Cu(OH)₂(H₂O)₃]. Its record lists a doubt.", "ωB97M-V": 1.99, "PBE0-D3(BJ)": 1.99, "r²SCAN-D4": 1.94}, {"member": "q = 0", "note": "[Cu(OH)₃(H₂O)] + H₂O + e⁻ ⇌ [Cu(OH)₃(H₂O)₂]⁻.", "ωB97M-V": 1.8, "PBE0-D3(BJ)": 1.67, "r²SCAN-D4": 1.07}, {"member": "q = −1", "note": "[Cu(OH)₄]⁻ + e⁻ ⇌ [Cu(OH)₄]²⁻.", "ωB97M-V": 1.34, "PBE0-D3(BJ)": 1.25, "r²SCAN-D4": 0.67}], "agreement": {"margin": 0.05, "all methods": {"on_each_member's_sign": {"agree": 4, "disagree": 0}, "on_each_pair's_order": {"agree": 5, "disagree": 1}}, "PBE0-D3(BJ) against ωB97M-V": {"on_each_member's_sign": {"agree": 4, "disagree": 0}, "on_each_pair's_order": {"agree": 6, "disagree": 0}, "mean_difference": -0.0975, "mean_absolute_difference_as_percent_of_the_mean_size": 5.0, "mean_absolute_difference_in_changes_between_members_as_percent_of_their_mean_size": 12.5}, "r²SCAN-D4 against ωB97M-V": {"on_each_member's_sign": {"agree": 4, "disagree": 0}, "on_each_pair's_order": {"agree": 5, "disagree": 1}, "mean_difference": -0.615, "mean_absolute_difference_as_percent_of_the_mean_size": 31.3, "mean_absolute_difference_in_changes_between_members_as_percent_of_their_mean_size": 67.0}}}, {"quantity": "standard potential against the hydrogen electrode, in V, with no outer waters", "methods_and_checks": ["Single points in def2-TZVPD and SMD water, with any CCSD(T) in a local approximation (DLPNO) and near its basis limit, on B3LYP-D4's structures and vibrations of the lowest forms that a learned potential proposed, at 25 °C. Each species' form was chosen by ωB97M-V, allowing for outer waters, and so needn't be its lowest without them, or in another method. Against 76 potentials that were measured, or follow from measured constants, ωB97M-V's values with no outer waters were 0.47 V off on average (83% of their mean size), with a mean error of +0.43. The other methods' average misses were: PBE0-D3(BJ) 0.36, r²SCAN-D4 0.27, LC-ωPBE-D3(BJ) 0.44, CCSD(T) 0.29 (on 12). Between like-charged cases that differ only in the ion or the ligand, the 104 changes were off by 29% of their measured mean size, and 99% of the 83 of 0.2 V or more had the right sign. Within one oxidation state, the 46 changes were off by 18% of their measured mean size, and 100% of the 35 of 0.2 V or more had the right sign. The check of ωB97M-V, whose marks were 0.3 V, 50% and 85%, was missed."], "members": [{"member": "q = +3", "note": "[Cu(H₂O)₆]³⁺ + e⁻ ⇌ [Cu(H₂O)₆]²⁺. Its record lists a doubt.", "ωB97M-V": 3.8, "PBE0-D3(BJ)": 3.44, "r²SCAN-D4": 2.65, "LC-ωPBE-D3(BJ)": 3.63}, {"member": "q = +2", "note": "[Cu(OH)(H₂O)₅]²⁺ + e⁻ ⇌ [Cu(OH)(H₂O)₅]⁺. For [Cu(OH)(H₂O)₅]²⁺: Its OH has a spin population of 1.0 in ωB97M-V, and so is largely a radical. The centre's oxidation state is only formal. Its record lists a doubt.", "ωB97M-V": 2.63, "PBE0-D3(BJ)": 2.43, "r²SCAN-D4": 2.5, "LC-ωPBE-D3(BJ)": 2.48}, {"member": "q = +1", "note": "[CuO(H₂O)₄]⁺ + e⁻ ⇌ [Cu(OH)₂(H₂O)₃]. Its record lists a doubt.", "ωB97M-V": 1.98, "PBE0-D3(BJ)": 1.76, "r²SCAN-D4": 1.7, "LC-ωPBE-D3(BJ)": 1.77}, {"member": "q = 0", "note": "[Cu(OH)₃(H₂O)] + e⁻ ⇌ [Cu(OH)₃(H₂O)]⁻.", "ωB97M-V": 1.53, "PBE0-D3(BJ)": 1.2, "r²SCAN-D4": 0.63, "LC-ωPBE-D3(BJ)": 1.3}, {"member": "q = −1", "note": "[Cu(OH)₄]⁻ + e⁻ ⇌ [Cu(OH)₄]²⁻.", "ωB97M-V": 0.75, "PBE0-D3(BJ)": 0.39, "r²SCAN-D4": -0.17, "LC-ωPBE-D3(BJ)": 0.49}], "agreement": {"margin": 0.05, "all methods": {"on_each_member's_sign": {"agree": 4, "disagree": 1}, "on_each_pair's_order": {"agree": 10, "disagree": 0}}, "PBE0-D3(BJ) against ωB97M-V": {"on_each_member's_sign": {"agree": 5, "disagree": 0}, "on_each_pair's_order": {"agree": 10, "disagree": 0}, "mean_difference": -0.294, "mean_absolute_difference_as_percent_of_the_mean_size": 13.8, "mean_absolute_difference_in_changes_between_members_as_percent_of_their_mean_size": 6.4}, "r²SCAN-D4 against ωB97M-V": {"on_each_member's_sign": {"agree": 4, "disagree": 1}, "on_each_pair's_order": {"agree": 10, "disagree": 0}, "mean_difference": -0.676, "mean_absolute_difference_as_percent_of_the_mean_size": 31.6, "mean_absolute_difference_in_changes_between_members_as_percent_of_their_mean_size": 37.2}, "LC-ωPBE-D3(BJ) against ωB97M-V": {"on_each_member's_sign": {"agree": 5, "disagree": 0}, "on_each_pair's_order": {"agree": 10, "disagree": 0}, "mean_difference": -0.204, "mean_absolute_difference_as_percent_of_the_mean_size": 9.5, "mean_absolute_difference_in_changes_between_members_as_percent_of_their_mean_size": 3.9}}}]}